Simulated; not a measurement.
{"formula": "CdIrAsO6", "space_group": "P-31c", "property": "plasma frequency and Fermi velocity", "method": {"name": "r²SCAN", "program": "The DFT code and BoltzTraP2 26.3.1", "known_error": "In our tests on 28 metals, its plasma frequencies missed the measured ones by 13% in the median and were mostly too high, most of all in the magnets Fe and FeSn, at 1.7 and 2.6 times the measured."}, "notes": ["BoltzTraP2 interpolated the bands from 330 irreducible k-points. The sums over the Fermi surface are at 300 K, without spin–orbit coupling. The plasma frequency is Drude's, unscreened. All electrons are taken to have one mean free path λ, which isn't calculated. Correlations that make electrons heavier are left out.", "These are the figures of the magnetic order that is given, and can change much with that order.", "The remaining notes are on the crystal's structure and ground state.", "Without a U, r²SCAN can turn an insulating oxide or halide with moments into a metal.", "The magnetic orders were compared without spin–orbit coupling, which is strong on Ir, and can change which is lowest.", "r²SCAN can give a metal moments that are too large, or that the real one lacks, and can choose the wrong order."], "caution": "Some of these results are doubtful; see the notes after them.", "values": {"plasma_frequency_eV": 0.74, "rms_fermi_velocity_1e5_m_per_s": 1.3, "resistivity_times_mean_free_path_1e-16_ohm_m2": 126, "lowest_plasma_frequency_eV": 0.06, "highest_plasma_frequency_eV": 0.91, "resistivity_times_mean_free_path_along_best_axis_1e-16_ohm_m2": 84.0, "resistivity_times_mean_free_path_along_worst_axis_1e-16_ohm_m2": null}, "structure": {"cell": {"a": 5.047, "c": 9.566}, "sites": [["Cd", "2b", 0, 0, 0], ["Ir", "2c", "1/3", "2/3", 0.25], ["As", "2d", "2/3", "1/3", 0.25], ["O", "12i", 0.0162, 0.3764, 0.6429]], "relaxed_in": "r²SCAN", "starting_structure": "a calculated one from the Alexandria database"}, "ground_state": {"method": "r²SCAN", "program": "dft", "energy_above_hull_meV_per_atom": 49, "magnetic_order": "antiferromagnetic"}, "notes_on_the_results": {"notes": ["The plasma frequency is 0.91 eV in the ab plane and 0.06 along c, with a root mean square of 0.74. On their own k-mesh, these sums have 0.15 states per eV and atom at the Fermi level.", "The resistivity times λ is 84.0 × 10⁻¹⁶ Ω m² in the ab plane and 11000 along c, with a harmonic mean of 126. A product of over 999 isn't given as a value, since it is only rough, and the k-mesh's noise can make it far too low.", "A plasma frequency under 0.2 eV may be mostly the k-mesh's noise.", "In this method it has few carriers, whose number rests on a slight overlap of the bands, so these figures are only rough.", "The remaining notes are on the crystal's structure and ground state.", "The Ir ions lie on a symmetry axis and, by a rough count from the net moment, may have their d level partly filled. Uniform strains that split it led to no clearly lower state, but no run started from a Jahn–Teller distortion that alternates from ion to ion. So r²SCAN could have missed a gap that needs such a distortion, or an order of the orbitals or charges.", "Spin–orbit coupling takes the ground state's density of states at the Fermi level from 0.17 to 0.24 per eV per atom.", "By the formula's charges, its Ir has four 5d electrons, and in an octahedron spin–orbit coupling usually leaves such an ion with no moment (J = 0). So the real crystal may well have no moments on Ir, and no order of them. In our tests K₂OsBr₆ and Ba₂YIrO₆ kept their moments even with the coupling, though both are really non-magnetic (Warzanowski et al., doi:10.1103/PhysRevB.108.125120, 2023; and Hammerath et al., arXiv:1707.06027, 2017)."]}, "run_times": {"this_property": ["r²SCAN single point with band energies, 5 runs (18 atoms, 600 k-points, spin-polarised): from 52 s (bands at 50 k-points) to 2.4 min (bands at 320 k-points) on 16 vCPUs (Intel Xeon), summing to 7.6 min.", "BoltzTraP2, band interpolation and Boltzmann transport, 3 runs (18 atoms, 6 bands): from 3 s (126 irreducible k-points) to 5 s (330 irreducible k-points) on 4 vCPUs, summing to 12 s.", "Together these used 2.0 vCPU-hours."]}}